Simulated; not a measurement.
{"formula": "V2O5", "space_group": "Cc", "property": "phonon spectrum", "method": {"name": "harmonic phonons by finite displacements in r²SCAN", "program": "The DFT code for the forces and phonopy 4.13 for the dynamical matrices, with our own scripts for the force constants, their interpolation and the sums", "known_error": "In our tests of r²SCAN on insulators without moments, the highest optical frequency at Γ, without any longitudinal shift, was typically 1.3% from the measured one (91 crystals) and the entropy at 298 K 1.2% (62), with nine in ten within about 6 and 4%, but one soft polar mode was 30% too low. Those tests had phonopy's usual interpolation, and not this one, which hasn't been tested against measurement. It's least sure for the softest sound waves, which it can make too stiff or too soft, and so for the displacements, above all in layers, chains or molecules."}, "notes": ["The force constants are from frozen waves at 6 distinct wavevectors, on a superlattice that is at least 10 Å across. 3 further waves were calculated apart, and the interpolation doesn't use them.", "The LO–TO splitting is from Born charges and ε∞ found by perturbation theory with r²SCAN.", "The optical frequencies at Γ are without the shift of the longitudinal modes.", "The sums over the modes are given whether or not the crystal survives to each temperature, and leave out anharmonicity and thermal expansion.", "An instability between the calculated wavevectors could be missed, as could a weak one to a uniform strain.", "The Debye temperature is that of a Debye spectrum with the same mean frequency, and can lie far from the usual one, which rests on the sound waves.", "Wavevectors q are in the reciprocal axes of the conventional cell.", "The remaining notes are on the crystal's structure and ground state.", "The gap in r²SCAN is typically 20 to 30% too narrow, by our tests."], "caution": "The crystal's structure or ground state is in some doubt; see the notes after the results.", "structure": {"cell": {"a": 7.603, "b": 7.31, "c": 7.568, "beta": 116.41}, "sites": [["V", "4a", 0, 0.1266, 0], ["V", "4a", 0.2024, 0.2708, 0.7061], ["O", "4a", 0.1191, 0.2632, 0.9038], ["O", "4a", 0.1623, -0.0197, 0.1732], ["O", "4a", 0.3306, 0.5039, 0.3222], ["O", "4a", 0.3906, 0.245, 0.6119], ["O", "4a", 0.5167, 0.1575, 0.0203]], "relaxed_in": "r²SCAN", "starting_structure": "a calculated one from the Open Quantum Materials Database"}, "values": {"has_imaginary_modes": false, "highest_frequency_cm-1": 1083, "optical_frequencies_at_gamma_cm-1": [77, 98, 116, 116, 138, 144, 173, 191, 194, 228, 231, 257, 259, 271, 273, 300, 330, 334, 338, 353, 370, 377, 407, 408, 416, 423, 451, 477, 496, 676, 688, 729, 730, 753, 913, 951, 961, 1019, 1080], "highest_longitudinal_frequency_at_gamma_cm-1": 1083, "frequencies_at_zone_boundary_cm-1": {"q = (1/2, 1/2, 1/2)": [44, 71, 79, 92, 103, 113, 140, 156, 165, 172, 178, 221, 234, 238, 248, 258, 268, 284, 306, 311, 330, 336, 350, 373, 378, 398, 406, 415, 422, 464, 486, 516, 681, 729, 742, 755, 859, 935, 953, 989, 1025, 1081], "q = (0, 0, 1/2)": [49, 49, 85, 85, 95, 95, 131, 131, 147, 147, 196, 196, 234, 234, 249, 249, 278, 278, 327, 327, 345, 345, 364, 364, 397, 397, 418, 418, 465, 465, 500, 500, 682, 682, 732, 732, 899, 899, 964, 964, 1070, 1070], "q = (1/2, 1/2, 0)": [53, 76, 80, 87, 105, 117, 137, 143, 164, 176, 200, 207, 220, 248, 252, 274, 281, 285, 304, 312, 330, 335, 357, 365, 381, 392, 399, 417, 433, 452, 503, 526, 682, 720, 733, 761, 860, 922, 955, 969, 1058, 1068], "q = (1, 0, 0)": [54, 81, 100, 103, 121, 121, 146, 152, 167, 174, 201, 228, 246, 249, 264, 270, 279, 284, 293, 314, 326, 330, 337, 356, 376, 382, 406, 409, 437, 450, 496, 500, 686, 726, 755, 774, 916, 917, 947, 968, 1028, 1080], "q = (1, 0, 1/2)": [73, 73, 89, 89, 129, 129, 143, 143, 184, 184, 225, 225, 244, 244, 257, 257, 285, 285, 303, 303, 321, 321, 355, 355, 379, 379, 406, 406, 442, 442, 493, 493, 710, 710, 763, 763, 922, 922, 947, 947, 1060, 1060]}, "dispersion_cm-1": {"(ζ, 0, 0)": {"ζ = 0": [0, 0, 0, 77, 98, 116, 116, 138, 144, 179, 191, 212, 231, 233, 259, 265, 273, 279, 304, 334, 338, 351, 356, 370, 377, 408, 412, 423, 446, 477, 496, 504, 676, 696, 730, 752, 879, 913, 951, 971, 1058, 1080], "ζ = 1/2*": [54, 58, 93, 94, 107, 122, 137, 150, 157, 179, 202, 209, 241, 243, 258, 264, 277, 281, 298, 302, 343, 345, 355, 361, 380, 388, 408, 410, 447, 459, 492, 501, 692, 716, 745, 758, 881, 919, 942, 968, 1058, 1071], "ζ = 1": [54, 81, 100, 103, 121, 121, 146, 152, 167, 174, 201, 228, 246, 249, 264, 270, 279, 284, 293, 314, 326, 330, 337, 356, 376, 382, 406, 409, 437, 450, 496, 500, 686, 726, 755, 774, 916, 917, 947, 968, 1028, 1080]}, "(0, ζ, 0)": {"ζ = 0": [0, 0, 0, 78, 99, 116, 118, 138, 144, 173, 191, 194, 228, 257, 257, 268, 271, 287, 300, 329, 338, 353, 364, 370, 377, 407, 416, 422, 451, 458, 494, 536, 684, 688, 729, 753, 882, 935, 961, 985, 1019, 1083], "ζ = 1/2": [45, 56, 71, 95, 117, 121, 138, 152, 165, 184, 193, 208, 229, 246, 249, 258, 271, 304, 309, 314, 332, 333, 362, 366, 382, 390, 406, 413, 442, 447, 492, 518, 680, 723, 745, 759, 897, 927, 948, 981, 1023, 1081], "ζ = 1": [54, 81, 100, 103, 121, 121, 146, 152, 167, 174, 201, 228, 246, 249, 264, 270, 279, 284, 293, 314, 326, 330, 337, 356, 376, 382, 406, 409, 437, 450, 496, 500, 686, 726, 755, 774, 916, 917, 947, 968, 1028, 1080]}, "(0, 0, ζ)": {"ζ = 0": [0, 0, 0, 77, 98, 116, 121, 138, 144, 174, 191, 196, 228, 231, 259, 259, 273, 299, 308, 334, 338, 346, 365, 370, 381, 408, 416, 423, 451, 477, 496, 504, 676, 692, 730, 730, 893, 913, 951, 971, 1058, 1080], "ζ = 1/4*": [29, 30, 57, 85, 97, 114, 119, 137, 138, 169, 189, 198, 230, 231, 248, 263, 277, 285, 315, 330, 343, 344, 366, 367, 386, 405, 416, 422, 455, 474, 497, 503, 678, 688, 731, 731, 894, 907, 956, 969, 1062, 1077], "ζ = 1/2": [49, 49, 85, 85, 95, 95, 131, 131, 147, 147, 196, 196, 234, 234, 249, 249, 278, 278, 327, 327, 345, 345, 364, 364, 397, 397, 418, 418, 465, 465, 500, 500, 682, 682, 732, 732, 899, 899, 964, 964, 1070, 1070]}}, "density_of_states": {"bin_width_cm-1": 100, "percent_of_modes": [9, 16, 18, 18, 12, 2, 2, 7, 2, 7, 5]}, "mean_frequency_cm-1": 413, "mean_frequency_by_element_cm-1": {"V": 373, "O": 429}, "debye_temperature_of_the_mean_frequency_K": 792, "widest_gap_cm-1": 126, "branch_groups": [{"branches": 32, "range_cm-1": [0, 550], "kinetic_energy_percent": {"O": 71, "V": 29}}, {"branches": 4, "range_cm-1": [676, 774], "kinetic_energy_percent": {"O": 60, "V": 40}}, {"branches": 4, "range_cm-1": [844, 989], "kinetic_energy_percent": {"O": 86, "V": 14}}, {"branches": 2, "range_cm-1": [1019, 1083], "kinetic_energy_percent": {"O": 77, "V": 23}}], "zero_point_energy_meV_per_atom": 76.8, "vibrational_free_energy_meV_per_atom": {"50 K": 77, "100 K": 75, "200 K": 66, "298 K": 49, "600 K": -35, "1000 K": -200}, "vibrational_entropy_J_per_K_mol_atoms": {"50 K": 1.6, "100 K": 5.2, "200 K": 12.7, "298 K": 19.1, "600 K": 33.4, "1000 K": 45.3}, "isochoric_heat_capacity_J_per_K_mol_atoms": {"50 K": 3.0, "100 K": 7.7, "200 K": 14.3, "298 K": 17.9, "600 K": 22.4, "1000 K": 23.9}, "isochoric_specific_heat_at_298_K_J_per_g_K": 0.688, "mean_on_site_force_constant_N_per_m": {"V": 652, "O": 254}, "rms_displacement_along_one_axis_at_298_K_Å": {"V": 0.099, "O": 0.128}, "rms_displacement_along_one_axis_at_0_K_Å": {"V": 0.043, "O": 0.066}, "rms_displacement_by_axis_at_298_K_Å": {"V": {"a": 0.088, "b": 0.106, "c": 0.091}, "O": {"a": 0.125, "b": 0.125, "c": 0.126}}}, "measured": ["Measured on V2O5 (Pmmn): heat capacity 127.63 J/(mol K) (298 K).", "Measured on V2O5 (Pmmn): heat capacity 127.7 J/(mol K) (298.15 K, evaluated compilation).", "Measured on V2O5 (layered V2O5 (PDF 41-1426), Pmmn): highest zone-centre phonon 996 cm⁻¹ (powder, operando Raman spectroscopy).", "Measured on V2O5 (Pmmn): highest zone-centre phonon 992 cm⁻¹ (Raman spectroscopy).", "Measured on V2O5 (Pmmn): standard entropy 131 J/(mol K), or 18.71 J/(K·mol of atoms) (298 K).", "Measured on V2O5 (Pmmn): standard entropy 131 J/(mol K) (298.15 K, evaluated compilation)."], "ground_state": {"method": "r²SCAN", "program": "dft", "energy_above_hull_meV_per_atom": 15, "magnetic_order": "none"}, "notes_on_the_results": {"notes": ["For the interpolation, each force constant, apart from the dipoles' part, which is summed by Ewald's method, is shared among its pair's periodic images, with weights that fall as the seventh power of their distance, and the shares are then adjusted to meet Born and Huang's conditions of rotational invariance and zero stress. That leaves the modes at the superlattice's own wavevectors as they were calculated.", "Calculated apart, the lowest mode is 45 cm⁻¹ at q = (0, 1/2, 0), where the interpolation gives 35, and 51 cm⁻¹ at q = (1/3, 0, 1/6), where the interpolation gives 43, and 39 cm⁻¹ at q = (0, 1/4, 1/4), where the interpolation gives 37.", "The zone's boundary is listed only where a wave doubles the cell. The softest mode there has 50% of its kinetic energy on V and 50% on O.", "The dispersion's lines are in the reciprocal axes of the conventional cell, and run from Γ up to the wave that doubles the primitive cell. A point with * is interpolated, which is least sure for the lowest branches, and can make a real mode imaginary, or an imaginary one real. At ζ = 0 the longitudinal modes have their shift for that direction.", "The remaining notes are on the crystal's structure and ground state.", "The crystal lies 15 meV per atom above another structure of this formula, one from our own calculations in space group P4/n."]}, "run_times": {"this_property": ["r²SCAN single point, 2 runs (14 atoms): 24 s (128 k-points) and 26 s (144 k-points) on 4 vCPUs (AMD EPYC).", "r²SCAN single point, 275 runs: from 9 s (14 atoms, 128 k-points) to 3.8 min (112 atoms, 24 k-points) on 16 vCPUs (AMD EPYC), summing to 3.9 h.", "r²SCAN DFPT permittivity and Born charges with their ground state (14 atoms, 100 k-points, further k-points of its own for the field's response): 16 s on 16 vCPUs (AMD EPYC).", "phonopy, phonon spectrum and thermal properties from given force constants (14 atoms): 13 s on 4 vCPUs (Intel Xeon).", "phonopy, phonon spectrum and thermal properties from given force constants (14 atoms): 38 s on 1 vCPU (Intel Xeon).", "phonopy, phonon density of states from given force constants (14 atoms): 14 s on 1 vCPU (Intel Xeon).", "phonopy, phonon dispersion from given force constants (14 atoms): 1 s on 1 vCPU (Intel Xeon).", "Together these used 62 vCPU-hours."]}}